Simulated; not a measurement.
{"fragment": "CH3CH2OH", "formula": "C2H6O", "covered_by": "PhEt*, 3 in the cell, or 1.7 a nm²", "abbreviations": {"PhEt": "ethylbenzene, C8H10"}, "face": "Mo(110)", "about": "Part of a network of reactions for the thermal atomic layer deposition of Mo on itself. The slab was cut from the crystal at rev-vdW-DF2's lattice (a = 3.149 Å), and is 6.7 Å thick, with its lowest 50% of atoms held. In rev-vdW-DF2's tests of this slab with Cl, CO and an adatom, a finer k-mesh than the energies' moved an energy of adsorption by up to 0.03 eV (1.5%), a wider cell (where the site was the same) by 0.02 eV (0.8%), and more held layers by 0.02 eV (0.9%), where the percentages are of those energies' mean size. ", "method": "Plane-wave PAW DFT in our DFT code. rev-vdW-DF2 made the structures and vibrations, from starts that learned potentials proposed, and r²SCAN+rVV10, optB88-vdW and RPBE are single points on those structures. optB88-vdW is close kin to rev-vdW-DF2, so their agreement shows little. RPBE has no dispersion, so it binds large fragments too weakly, to the slab and to each other. A star marks what is adsorbed. Energies are electronic, with no zero-point energy unless they say so. PET-MAD ran with D3 dispersion. The slab is Mo100, with its lowest 50 atoms held, in a cell of 1.75 nm² by 25 Å, with a dipole correction. Its k-mesh is 2×2 shifted for structures and 3×3 for energies, which are extrapolated from a Gaussian smearing of 0.2 eV. Each energy had a search for lower electronic states. rev-vdW-DF2's also tested for a magnet, and the other methods have spin only where it found one. In a bond or a structure the slab's atoms are marked (s) and the layer's (l), and z is from the slab's highest atom under the layer alone. Atoms count as bonded within 1.22 times the sum of their covalent radii plus 0.1 Å, and hollows of different stacking aren't told apart. Wavenumbers are with the slab held still, so by the reduced mass the stretch of a bond to one of its atoms is too low, by up to about half where that atom is much the lighter. The layer is held still too, so the stretch of a heavy atom's bond to one of its light atoms can be several times too low. The layer's copies are spectators, and whatever the equation names is added to them. Every structure has that same count, which stay whole on the slab but are arranged anew, and its energy is taken against the layer alone, as its own search arranged it, which needn't be the lowest way. What is added can squeeze the spectators into the rest of a small cell, which can cost more than on a wide face at this coverage. Only a metal atom that is added, bare or in a complex, may bond to spectators, and not if one of its ligands is their like. Any other bond to one counts as another species, and so as another step. Whether such a layer would form, or last at a process's temperature, isn't tested here.", "the_layer_alone_in_rev-vdW-DF2": {"copies_by_their_bonds": {"C to 1 Mo (×3); C to 2 Mo (×2); C to 3 Mo": 3}}, "known_errors": ["Against 9 binding energies of H, O and small molecules on Ru, Rh and Ir, derived from measurements, the mean absolute error was 0.33 eV (29% of the mean size) in rev-vdW-DF2, 0.49 (43%) in r²SCAN+rVV10, 0.33 (29%) in optB88-vdW and 0.29 (25%) in RPBE. In rev-vdW-DF2, all of them were too strong. RPBE's error is mostly that of NH₃ and two alkanes, which it binds too weakly or not at all. In rev-vdW-DF2, 7 differences between them of over 0.2 eV (0.61 on average) were 25% off, and 100% had the right sign. So rev-vdW-DF2 missed our pass mark (0.2 eV and 25%, with differences under 50% off and 85% right in sign). Trends between faces are barely tested. No measured case had a halogen, a precursor or a large ligand, or was on Mo or a compound.", "That check is of clean faces. Among spectators only two values were checked, water's binding among O on Ru and CO's barrier to burning among O on Rh (with 0.44 of a layer, against the measured 0.5), and the mean absolute error was 0.18 eV (20% of the mean size) in rev-vdW-DF2, 0.33 (37%) in r²SCAN+rVV10, 0.18 (21%) in optB88-vdW and 0.27 (30%) in RPBE. These are too few for a pass.", "A lower arrangement may exist. A fragment that is no step's reactant has seldom had such a start.", "Of 161 random states and tops on covered faces, a search twice as long from another seed found one lower by over 0.1 eV for 29 (18%), by 1.12 eV at most, and only a higher one for 25. It found one for 1 of the 2 that had none.", "In 14 random cases with no spin in the narrower cells, VASP's r²SCAN+rVV10 gave the saddles' heights over their two ends within 0.008 eV of this program's on average (1.0% of their mean size), and 0.04 eV at worst."], "search": "The learned potential PET-MAD relaxed 73 starts, and then 32 changes to the lowest. Another learned potential relaxed the lowest again. DFT relaxed 4 of the proposed structures.", "reaction": "CH3CH2OH(g) → CH3CH2OH*", "its_energy_eV": {"covered": {"rev-vdW-DF2": -0.73, "r²SCAN+rVV10": -0.81, "optB88-vdW": -0.81, "RPBE": 0.15, "range": "0.96 eV, 154% of their mean size (0.08 eV without RPBE)", "signs": "differ, but only by RPBE's"}, "clean": {"rev-vdW-DF2": -0.92, "r²SCAN+rVV10": -1.08, "optB88-vdW": -0.96, "RPBE": -0.14}}, "rise_from_the_clean_face_eV": {"rev-vdW-DF2": 0.2, "r²SCAN+rVV10": 0.26, "optB88-vdW": 0.15, "RPBE": 0.29, "range": "0.14 eV, 62% of their mean size (0.11 eV without RPBE)", "signs": "agree"}, "in_rev-vdW-DF2": {"bonded": "O to 1 Mo", "bonded_on_the_clean_face": "O to 2 Mo", "bonds_to_the_slab_Å": {"O8–Mo(s)": [2.35]}, "own_bonds_Å": {"C1–H2": 1.1, "C1–H3": 1.1, "C1–H4": 1.1, "C1–C5": 1.51, "C5–H6": 1.11, "C5–H7": 1.1, "C5–O8": 1.45, "O8–H9": 0.99}, "bader_charge_e": -0.08, "bader_charges_e": {"C1": 0.03, "H2": 0.01, "H3": 0.01, "H4": -0.0, "C5": 0.44, "H6": 0.01, "H7": 0.02, "O8": -1.11, "H9": 0.52}, "work_function_eV": {"the_layer_alone": 3.58, "with_it": 3.37}, "wavenumbers_cm-1": "36 44 65 137 152 156 257 434 463 780 843 995 1028 1088 1211 1288 1332 1361 1433 1437 1457 2883 2941 2972 3005 3018 3293", "to_the_nearest_spectators_Å": ["O8–H(l) 2.20", "H4–H(l) 2.65", "H6–H(l) 2.89"], "structure_Å": "C1 0.00 0.00 4.54; H2 0.64 -0.79 4.95; H3 -0.87 0.13 5.20; H4 0.57 0.94 4.54; C5 -0.47 -0.34 3.14; H6 -1.12 0.44 2.71; H7 -1.03 -1.29 3.11; O8 0.66 -0.55 2.25; H9 1.17 0.29 2.13; Mo(s) 0.62 -0.86 -0.08; H(l) 1.33 -2.62 2.54; H(l) 0.25 2.92 2.81; H(l) -3.92 1.12 2.44"}, "notes": ["Some of the clean face's values are from a cell of another width."], "run_times": ["a search for a fragment's layers with the learned potential PET-MAD (226 atoms): 3,383 s on 16 vCPUs (AMD EPYC).", "anneals by molecular dynamics, and relaxations with a learned potential, and not DFT (154 atoms): 136 s on one shared H100.", "relaxations with a learned potential, and not DFT, 2 runs (154 to 163 atoms): 2 to 4 s each on one shared H100.", "rev-vdW-DF2 relaxation of a slab in our DFT code, 9 runs (154 to 163 atoms): 256 to 1,208 s each on 16 vCPUs (AMD EPYC, Intel Xeon).", "a run of our DFT code that needed more memory, 2 runs (154 to 163 atoms): 186 to 337 s each on 16 vCPUs (AMD EPYC).", "rev-vdW-DF2 single point on a slab in our DFT code, with a search for lower electronic states, 2 runs (154 to 163 atoms): 259 to 341 s each on 32 vCPUs (AMD EPYC).", "a search for a fragment's poses with the learned potential PET-MAD (109 atoms): 485 s on 16 vCPUs (AMD EPYC).", "a search for a fragment's poses among spectators with the learned potential PET-MAD (163 atoms): 795 s on 16 vCPUs (AMD EPYC).", "rev-vdW-DF2 single point on a slab in our DFT code, with a search for lower electronic states, 2 runs (154 atoms): 61 to 548 s each on 16 vCPUs (AMD EPYC).", "r²SCAN+rVV10 single point on a slab in our DFT code, with a search for lower electronic states, 2 runs (154 to 163 atoms): 332 to 598 s each on 16 vCPUs (AMD EPYC, Intel Xeon).", "optB88-vdW single point on a slab in our DFT code, with a search for lower electronic states, 2 runs (154 to 163 atoms): 117 to 372 s each on 16 vCPUs (AMD EPYC, Intel Xeon).", "RPBE single point on a slab in our DFT code, with a search for lower electronic states, 2 runs (154 to 163 atoms): 88 to 314 s each on 16 vCPUs (AMD EPYC, Intel Xeon).", "rev-vdW-DF2 force constants of an adsorbate by finite differences in our DFT code, 2 runs (163 atoms): 988 to 2,494 s each on 16 vCPUs (AMD EPYC, Intel Xeon)."]}